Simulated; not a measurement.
{"formula": "CaAlF5", "space_group": "P2_1/c", "property": "electric field gradients and quadrupole couplings", "method": {"name": "r²SCAN", "program": "dft", "known_error": "In our tests on 74 crystals, 83 quadrupole couplings of various elements lay typically 10% from the measured ones, and within 25% four times in five, though small ones can be far off."}, "notes": ["The gradients are for atoms at rest. Vzz is the tensor's principal value of largest size. A coupling is the size of eQVzz/h, for the isotope's tabulated quadrupole moment Q (Stone, IAEA, INDC(NDS)-0833, 2021). A site's number counts its element's sites in the structure's order.", "The remaining notes are on the crystal's structure and ground state.", "The gap of a halide in r²SCAN is typically 25 to 35% too narrow, by our tests."], "caution": "Some of these results are doubtful; see the notes after them.", "values": {"sites": {"Ca": {"Vzz_1e21_V_per_m2": 2.28, "asymmetry": 0.98, "isotope": "43Ca", "quadrupole_coupling_size_MHz": 2.25, "highest_NQR_line_MHz": 0.432}, "Al": {"Vzz_1e21_V_per_m2": 2.35, "asymmetry": 0.1, "Vzz_axis": "towards a neighbouring F", "isotope": "27Al", "quadrupole_coupling_size_MHz": 8.32, "highest_NQR_line_MHz": 2.49}, "F1": {"Vzz_1e21_V_per_m2": 6.23, "asymmetry": 0.61}, "F2": {"Vzz_1e21_V_per_m2": 6.68, "asymmetry": 0.61}, "F3": {"Vzz_1e21_V_per_m2": 7.8, "asymmetry": 0.11}, "F4": {"Vzz_1e21_V_per_m2": 9.83, "asymmetry": 0.38}, "F5": {"Vzz_1e21_V_per_m2": 7.66, "asymmetry": 0.17}}}, "structure": {"cell": {"a": 5.334, "b": 9.83, "c": 7.305, "beta": 109.8}, "sites": [["Ca", "4e", 0.0297, 0.0199, 0.2552], ["Al", "4e", 0.3952, 0.247, 0.5996], ["F", "4e", 0.1182, 0.1265, 0.5562], ["F", "4e", 0.1518, 0.1184, 0.0089], ["F", "4e", 0.3418, 0.6383, 0.3616], ["F", "4e", 0.3634, 0.212, 0.341], ["F", "4e", 0.3879, 0.6092, 0.8159]], "relaxed_in": "r²SCAN", "starting_structure": "a calculated one from the Materials Project"}, "ground_state": {"method": "r²SCAN", "program": "dft", "energy_above_hull_meV_per_atom": 7, "magnetic_order": "none"}, "notes_on_the_results": {"notes": ["Among the atoms of Al, Vzz lies along 2 different directions.", "By Löwdin's projections, Al's p orbital along the axis of Vzz holds 0.35 electrons, and the two across it 0.36 each on average. These counts move charge from anions to cations, so they compare only between sites with like neighbours, and to about 0.03 electron. In our tests an imbalance of under 0.2 electron followed the gradient poorly.", "Where the asymmetry is near 1, Vzz's sign and axis say little."]}, "run_times": {"this_property": ["r²SCAN single point with electric field gradients (28 atoms, 120 k-points): 10 s on 16 vCPUs (AMD EPYC).", "r²SCAN single point (28 atoms, 120 k-points): 18 s on 16 vCPUs (AMD EPYC).", "Together these used 7.5 vCPU-minutes."]}}